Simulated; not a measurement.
{"formula": "MgCd3Te4", "space_group": "I-42m", "property": "second-order optical susceptibility", "method": {"name": "r²SCAN perturbation theory to third order, for the electrons at low frequency with the ions held, on the structure from r²SCAN+rVV10", "program": "The DFT code, with our own scripts for the figures over directions", "known_error": "In our tests on 17 crystals with gaps over 1.5 eV in r²SCAN, a main entry was typically 15% from the one measured with infrared light and at worst 3 times it, in NaNO₂, and small entries were far rougher."}, "notes": ["The response has local fields but no excitons, and keeps r²SCAN's own gap, which is about 1.7 eV on its k-mesh, though a mesh can miss the band edges.", "d is half of χ⁽²⁾, in Voigt's notation with x, y and z along a, b and c. Symmetry, and Kleinman's at low frequency, gives the entries that aren't listed, and all change sign in the inverted crystal.", "A powder's d is Kurtz and Perry's root mean square over orientations, which ignores phase matching. The largest d is a size, without its sign.", "A direction in square brackets is a lattice vector's.", "The values leave out spin–orbit coupling.", "The remaining notes are on the crystal's structure and ground state.", "The gap in r²SCAN+rVV10 is typically 20 to 30% too narrow, by our tests.", "With spin–orbit coupling a gap in r²SCAN+rVV10 is usually too narrow, so it needn't be nearer the real one than the gap without."], "values": {"powder_d_pm_per_V": 36.4, "largest_d_with_pump_and_harmonic_polarised_alike_pm_per_V": 49.8, "light_polarised_for_that_d": "along [221]", "d_pm_per_V": {"d14": 43.1}, "refractive_indices_for_light_polarised": {"across c": 2.584, "along c": 2.581}, "miller_ratio_pm_per_V": 0.2}, "structure": {"cell": {"a": 6.497, "c": 12.993}, "sites": [["Mg", "2a", 0, 0, 0], ["Cd", "2b", 0, 0, 0.5], ["Cd", "4d", 0, 0.5, 0.25], ["Te", "8i", 0.2472, 0.2472, 0.1237]], "relaxed_in": "r²SCAN+rVV10", "starting_structure": "a calculated one from the Alexandria database"}, "ground_state": {"method": "r²SCAN+rVV10", "program": "dft", "energy_above_hull_meV_per_atom": 2, "magnetic_order": "none"}, "notes_on_the_results": {"notes": ["Miller's ratio is the powder's d over the cube of the mean linear susceptibility. The run bounds its own numerical error at 0.03 pm/V in an entry of d."]}, "run_times": {"this_property": ["r²SCAN DFPT Raman tensors and χ⁽²⁾ with their ground state (8 atoms, 4×4×4 k-mesh, 7×7×7 k-mesh for the density and further k-points of its own for the field's response): 8.0 min on 16 vCPUs (AMD EPYC)."]}}